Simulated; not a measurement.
{"formula": "NaCuPO4", "space_group": "P2_12_12_1", "property": "band gap", "method": {"name": "HSE06, without phonons or spin–orbit coupling", "program": "dft", "known_error": "In our tests on nine magnetic oxides of copper, HSE06's gap was always wider than the measured one, by 1.4 eV on average."}, "notes": ["Excitations within a partly filled d shell can absorb light far below this gap.", "Coordinates of k are in the reciprocal axes of the conventional cell.", "The remaining notes are on the crystal's structure and ground state.", "A real form can lie above another if it is made at high pressure or temperature. DFT can also misrank two forms, as r²SCAN puts rutile above anatase, and hcp Co above bcc.", "r²SCAN can choose the wrong magnetic order, or give one to a crystal that really has none."], "values": {"band_gap_eV": 4.05, "gap_type": "direct", "valence_top_at": "zone-boundary point k = (0.5, 0.5, 0)", "conduction_bottom_at": "zone-boundary point k = (0.5, 0.5, 0)", "least_direct_gap_eV": 4.05, "sizes_of_the_largest_moments_within_atomic_spheres_μB": {"Cu": 0.77}}, "structure": {"cell": {"a": 4.777, "b": 7.174, "c": 9.702}, "sites": [["Na", "4a", 0.0177, 0.2302, 0.1869], ["Cu", "4a", -0.0048, 0.0646, 0.5451], ["P", "4a", 0.0694, 0.9762, 0.8675], ["O", "4a", 0.1684, 0.037, 0.7234], ["O", "4a", 0.202, 0.7809, 0.8949], ["O", "4a", 0.2131, 0.1077, 0.9728], ["O", "4a", 0.2496, 0.5215, 0.1212]], "relaxed_in": "r²SCAN", "starting_structure": "a calculated one from the Materials Project"}, "ground_state": {"method": "r²SCAN", "program": "dft", "energy_above_hull_meV_per_atom": 6, "band_gap_eV": 1.69, "magnetic_order": "antiferromagnetic"}, "notes_on_the_results": {"notes": ["The remaining notes are on the crystal's structure and ground state.", "The crystal lies 6 meV per atom above another structure of this formula, a measured one (COD 2001497) in space group P2_1/c."]}, "run_times": {"this_property": ["HSE06 single point with band energies (28 atoms, 45 k-points, bands at 7 k-points, spin-polarised): 2.7 min on 16 vCPUs (AMD EPYC)."]}}